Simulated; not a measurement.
{"formula": "Fe14CoAl", "space_group": "Cmmm", "property": "electric field gradients and quadrupole couplings", "method": {"name": "r²SCAN", "program": "dft", "known_error": "In our tests on 74 crystals, none a known magnet or with a U, 83 quadrupole couplings lay typically 10% from the measured ones, but small ones can be far off, and in four salts with nearly degenerate d orbitals Fe's Mössbauer splittings were mostly 1.6 to 3 times too large."}, "notes": ["The gradients are for atoms at rest. Vzz is the tensor's principal value of largest size. A coupling is the size of eQVzz/h, for the isotope's tabulated quadrupole moment Q (Stone, IAEA, INDC(NDS)-0833, 2021). A site's number counts its element's sites in the structure's order.", "The gradients are those of the magnetic state, whose order, uneven filling of the orbitals or slight distortion can give a site a gradient or an asymmetry that the structure's symmetry forbids. Where it makes a site's atoms differ, the largest is given. An NQR line leaves out the hyperfine field of that order, which would split it.", "The remaining notes are on the crystal's structure and ground state.", "r²SCAN puts the magnetic metals Cr, Fe and Co too low in energy beside many of their compounds, so one that has been made can seem unstable, most of all where that element is among its competing phases.", "r²SCAN can give a metal moments that are too large, or that the real one lacks, and can choose the wrong order."], "caution": "Some of these results are doubtful; see the notes after them.", "values": {"sites": {"Fe1": {"Vzz_1e21_V_per_m2": 0.88, "asymmetry": 0.15}, "Fe2": {"Vzz_1e21_V_per_m2": 0.51, "asymmetry": 0.85}, "Fe3": {"Vzz_1e21_V_per_m2": 0.8, "asymmetry": 0.31}, "Fe4": {"Vzz_1e21_V_per_m2": 5.32, "asymmetry": 0.63}, "Fe5": {"Vzz_1e21_V_per_m2": 1.5, "asymmetry": 0.66}, "Fe6": {"Vzz_1e21_V_per_m2": 2.5, "asymmetry": 0.62}, "Co": {"Vzz_1e21_V_per_m2": 3.68, "asymmetry": 0.25, "isotope": "59Co", "quadrupole_coupling_size_MHz": 37.4, "highest_NQR_line_MHz": 7.96}, "Al": {"Vzz_1e21_V_per_m2": 0.58, "asymmetry": 0.59, "Vzz_axis": "along a", "isotope": "27Al", "quadrupole_coupling_size_MHz": 2.05, "highest_NQR_line_MHz": 0.58}}}, "structure": {"cell": {"a": 5.775, "b": 8.08, "c": 8.069}, "sites": [["Fe", "2a", 0, 0, 0], ["Fe", "2b", 0.5, 0, 0], ["Fe", "4e", 0.25, 0.25, 0], ["Fe", "4f", 0.25, 0.25, 0.5], ["Fe", "8n", 0, 0.2452, 0.2513], ["Fe", "8o", 0.2583, 0, 0.2485], ["Co", "2c", 0.5, 0, 0.5], ["Al", "2d", 0, 0, 0.5]], "relaxed_in": "r²SCAN", "starting_structure": "a calculated one from the Alexandria database"}, "ground_state": {"method": "r²SCAN", "program": "dft", "energy_above_hull_meV_per_atom": 11, "magnetic_order": "ferromagnetic"}, "notes_on_the_results": {"notes": ["At Al, a coarser mesh of k-points changes the gradient by 6%.", "By Löwdin's projections, Al's p orbital along the axis of Vzz holds 0.97 electrons, and the two across it 1.00 each on average. These counts move charge from anions to cations, so they compare only between sites with like neighbours, and to about 0.03 electron. In our tests an imbalance of under 0.2 electron followed the gradient poorly.", "At Fe1, Fe2, Fe3, Fe4, Fe5, Fe6 and Co, a coarser mesh of k-points may change the gradient by up to a quarter, or by 0.04 × 10²¹ V/m² where it is small.", "Where the asymmetry is near 1, Vzz's sign and axis say little."]}, "run_times": {"this_property": ["r²SCAN single point with electric field gradients, 2 runs (16 atoms, spin-polarised): 53 s (500 k-points) and 2.3 min (968 k-points) on 16 vCPUs (AMD EPYC).", "r²SCAN single point (16 atoms, 1,152 k-points, spin-polarised): 4.8 min on 16 vCPUs (Intel Xeon).", "Together these used 2.1 vCPU-hours."]}}